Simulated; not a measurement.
{"formula": "Y3Ga5O12", "space_group": "Ia-3d", "property": "the thermal expansion, the Grüneisen parameter, and the volume and bulk modulus when warm", "method": {"name": "quasi-harmonic phonons, starting from the crystal as relaxed in r²SCAN", "program": "The DFT code; the learned potential PET-OMAD; the learned potential PET-MAD; the learned potential PET-OMat", "settings": {"functional": "r2SCAN", "axes": false}, "run_in": "r²SCAN", "by_quantity": ["bulk modulus: r²SCAN, Reuss's bound at 300 K", "Grüneisen parameter, linear thermal expansion: r²SCAN, quasi-harmonic to first order, at 300 K", "heat capacity: r²SCAN, quasi-harmonic to first order, at constant pressure, with the electrons' part, if any, at 300 K", "mean linear thermal expansion: r²SCAN, quasi-harmonic to first order"], "in_general": "Phonons at a few wavevectors are calculated with the crystal pulled and pushed, after relaxing it in the chosen functional. Grüneisen's relation gives the expansion, at the volume of 0 K. Further anharmonicity and magnetic disorder are left out. For 50 simple crystals at 300 K, PBEsol and r²SCAN were typically 5–10% off measurement, and one time in ten a quarter off (Adachi, 2009; Corruccini and Gniewek, 1961; others). The DFT code gives the forces and stresses. Our own scripts take the compliance and the phonons by finite differences, and sum over the modes. Learned potentials, on structures that they relaxed, usually guide the choice of wavevectors and swelling.", "caveats": ["Learned potentials only chose its wavevectors and screened its stability.", "This first-order formula was chosen here over the full quasi-harmonic one because it matched measured expansions better, and this crystal may have been among those compared."]}, "caution": "Some of these results are doubtful; see the notes after them.", "structure": {"cell": {"a": 12.282}, "sites": [["Y", "24c", 0.125, 0, 0.25], ["Ga", "16a", 0, 0, 0], ["Ga", "24d", 0.375, 0, 0.25], ["O", "96h", 0.0276, 0.0552, 0.6499]], "relaxed_in": "r²SCAN", "starting_structure": "a measured one from the Crystallography Open Database"}, "values": {"mean_linear_thermal_expansion_at_300_K_by_r²SCAN_in_10⁻⁶/K": 7.1, "mean_linear_thermal_expansion_from_300_to_1000_K_by_r²SCAN_in_10⁻⁶/K": 8.5, "mean_Grüneisen_parameter_at_300_K_by_r²SCAN": 1.35, "thermal_pressure_coefficient_at_300_K_by_r²SCAN_in_MPa/K": 3.66, "Reuss_bulk_modulus_at_300_K_by_r²SCAN_in_GPa": "168.5 (and 175.7 at 0 K without vibrations)", "heat_capacity_at_constant_pressure_at_300_K_by_r²SCAN_in_J/(K·mol_of_atoms)": 19.2, "volume_at_300_K_with_vibrations_by_r²SCAN_in_Å³_per_atom": "11.7 (and 11.58 without them)", "mean_linear_thermal_expansion_at_300_K_in_the_full_quasi-harmonic_approximation_by_r²SCAN_in_10⁻⁶/K": 7.4, "share_of_the_positive_part_of_the_expansion_at_300_K_that_modes_with_a_negative_Grüneisen_parameter_cancel_by_r²SCAN_in_%": 0}, "notes_on_the_results": {"notes": ["Thermal expansion, quasi-harmonic to first order, in the DFT code with r²SCAN. The phonons are frozen waves at one special wavevector, in a supercell of 160 atoms, with the crystal pulled and pushed by up to 0.8%. The wavevectors were chosen by the learned potentials PET-OMAD and PET-MAD, which give 7.8 and 7.1 × 10⁻⁶/K for the mean coefficient, on structures that the potentials relaxed and DFT didn't. In our tests on smaller cells such a set typically missed a denser one's mean coefficient by 1%, and one time in ten by 4%.", "At 300 K the mean linear coefficient is 7.1 × 10⁻⁶/K. The mean coefficient is 2.7 at 100 K, 5.6 at 200 K, 7.9 at 400 K, 8.3 at 500 K, 8.8 at 700 K, 9.0 at 1000 K and 9.1 at 1300 K, and averages 8.5 from 300 to 1000 K. The modes and the stiffness are kept as at 0 K, so a real crystal's coefficient usually rises further when hot.", "At 300 K the coefficient is the mean Grüneisen parameter, 1.35, times the heat capacity, 2.72 J/(K cm³), over three times the bulk modulus, 170.9 GPa by Reuss's bound, all at the volume that zero-point motion gives at 0 K. The first two multiply to the thermal pressure coefficient, by which the pressure rises at fixed volume: 3.66 MPa/K. The full quasi-harmonic approximation, which lets the crystal soften as it swells and here, as a simplification, takes each frequency as a straight line in the strain, gives 7.4 × 10⁻⁶/K, and in insulators tends to overshoot.", "The lowest third of the modes, at 166 cm⁻¹ on average and with 49% of their kinetic energy on Ga, have a Grüneisen parameter of 1.37, and add 3.0 × 10⁻⁶/K to the mean coefficient. For the middle third (333 cm⁻¹, 74% on O) those are 1.41 and 2.6, and for the highest (588 cm⁻¹, 92% on O) 1.21 and 1.5. In our test, a finer set of wavevectors typically moved such a parameter by under 0.1, but by up to 0.4, and a frequency by up to 6%. No mode at these wavevectors has a negative Grüneisen parameter.", "Zero-point motion changes the static crystal's volume by +0.71%, and warming to 300 K by a further +0.35%, which makes 11.70 Å³ per atom. That takes the bulk modulus from the static crystal's 175.7 GPa to 168.5. The heat capacity at 300 K is 19.1 J/(K·mol of atoms) at constant volume, and 19.2 at constant pressure.", "The calculated modes' frequencies follow, in cm⁻¹ at the volume of 0 K, with each one's Grüneisen parameter under an even pressure in brackets. At H: 6 × 92 (0.44), 4 × 93 (0.66), 2 × 100 (1.47), 4 × 130 (2.10), 6 × 132 (2.34), 4 × 142 (1.75), 6 × 149 (1.08), 2 × 156 (1.94), 6 × 162 (0.89), 6 × 168 (1.84), 4 × 173 (1.55), 2 × 180 (1.24), 6 × 181 (1.42), 6 × 193 (0.72), 2 × 210 (1.97), 2 × 235 (1.84), 6 × 237 (1.14), 6 × 241 (1.63), 4 × 252 (1.97), 6 × 264 (1.34), 6 × 285 (1.65), 2 × 294 (0.88), 6 × 299 (1.71), 6 × 313 (1.19), 4 × 320 (1.27), 6 × 333 (1.54), 4 × 335 (1.23), 6 × 344 (1.18), 2 × 354 (1.32), 6 × 354 (1.51), 6 × 362 (1.24), 2 × 373 (1.69), 4 × 386 (1.33), 6 × 391 (1.37), 6 × 446 (1.22), 6 × 459 (0.99), 4 × 478 (1.00), 6 × 481 (0.88), 6 × 498 (1.10), 2 × 508 (1.05), 6 × 519 (1.01), 4 × 568 (1.69), 4 × 584 (1.64), 6 × 605 (1.51), 6 × 608 (1.54), 6 × 658 (1.31), 2 × 672 (1.34), 6 × 698 (1.19), 6 × 712 (1.21), 2 × 719 (1.19), 6 × 739 (1.15).", "In DFT the crystal is stable at the wavevectors that were calculated, near the volume that zero-point motion gives it, and hasn't been tested elsewhere. It is stable throughout the zone in the learned potentials PET-OMAD, PET-MAD and PET-OMat, on structures that the potentials relaxed and DFT didn't. Left out are defects, melting and other changes of phase, and any anharmonicity beyond the modes' shift with strain."], "on_the_method": {"caveats": ["The wavevectors were chosen by the learned potentials PET-OMAD and PET-MAD, which give 7.8 and 7.1 × 10⁻⁶/K for the mean coefficient, on structures that the potentials relaxed and DFT didn't. In our tests on smaller cells such a set typically missed a denser one's mean coefficient by 1%, and one time in ten by 4%.", "For the middle third (333 cm⁻¹, 74% on O) those are 1.41 and 2.6, and for the highest (588 cm⁻¹, 92% on O) 1.21 and 1.5. In our test, a finer set of wavevectors typically moved such a parameter by under 0.1, but by up to 0.4, and a frequency by up to 6%."]}}, "run_times": {"this_calculation": ["The learned potential PET-OMAD, relaxation, and quasi-harmonic phonons in supercells (80-atom unit cell): 2.8 min on 16 vCPUs (AMD EPYC).", "The learned potential PET-MAD, relaxation, and quasi-harmonic phonons in supercells (80-atom unit cell): 3.0 min on 16 vCPUs (AMD EPYC).", "The learned potential PET-OMat, relaxation, and quasi-harmonic phonons in supercells (80-atom unit cell): 3.2 min on 16 vCPUs (AMD EPYC).", "r²SCAN single point, 24 runs: from 11 s (80 atoms, 3×3×3 k-mesh) to 4.7 min (160 atoms, 8 k-points) on 16 vCPUs (AMD EPYC), summing to 40 min.", "Together these used 13 vCPU-hours."]}}